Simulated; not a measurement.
{"material": "amorphous Ge₃₈S₃₃Se₂₉", "family": "selector and phase-change alloys", "design": {"base": "Ge", "second": "Se", "second_percent": 29, "third": "S", "third_percent": 33, "fourth": null, "fourth_percent": 0}, "nominal_atomic_percent": {"Ge": 38.0, "S": 33.0, "Se": 29.0}, "method": "One cell of this glass, which learned potentials quenched from the melt and DFT then relaxed. One cell's values scatter about the glass's. The melts were cooled under a load, which was chosen to bring six trial glasses near their measured densities. So fast a quench leaves more disorder than a real glass has, and the composition may really crystallise or unmix. VASP then calculated the cells in r²SCAN+rVV10 at one k-point, without spin. A cell counts as relaxed if no force is over 0.15 eV/Å. A learned potential proposes how the ions follow a strain or a field, and directions in which it slides are pinned. That can leave one cell's modulus a fifth too high. The moduli are Voigt's averages, an upper bound. Neighbours are counted within 0.4 Å of the sum of their covalent radii but not across four-membered rings, and their means are over the atoms. The mean bond length averages each kind of bond's median. The formation energy is from the elements' crystals and molecules, whose runs had their own cutoff and k-meshes, with no correction. The electrons' responses are plain r²SCAN's. The spectrum is of independent electrons on a finer mesh, with the empty bands raised by HSE06's shift. Tauc's line is fitted where α is 100,000 to 400,000 per cm. The index is at 1550 nm, from that spectrum alone. The index leaves out the defects' absorption, below the Tauc gap or under 0.25 eV in r²SCAN. A nearly gapless cell's index can be a fifth from the others'.", "check_against_measurements": {"summary": "Against measurements on chalcogenide films and glasses, this method's mean error, and its root-mean-square error in a change, were: density 3% low and 4% (32 cases, and 1 with no value); Young's modulus 14% low and 20% (32 cases); index 7% high and 11% (18 cases); dielectric constant κ 4% high and 24% (8 cases, and 2 with no value); Tauc gap 22% low and 29% (27 cases). Over amorphous materials of all sorts, they were 1% high and 2% for 50 bond lengths, and 1% high and 13% for 53 coordination numbers. Between like materials the Tauc gap did no better than predicting no change. There were too few cases to judge dielectric constant κ. No formation energy or thermal conductivity was compared.", "properties": {"density": {"bar": "met", "least_change_taken_as_resolved": "10%"}, "Young's modulus": {"bar": "missed, with an error in a change of 20%, against a bar of 13% and 44% for predicting no change", "least_change_taken_as_resolved": "22%"}, "refractive index": {"bar": "missed, with an error in a change of 11%, against a bar of 3.5% and 22% for predicting no change", "least_change_taken_as_resolved": "13%"}, "mean bond length": {"bar": "missed, with an error in a change of 2.7% among films, against a bar of 2% and 22% for predicting no change", "least_change_taken_as_resolved": "4%"}, "mean coordination number": {"bar": "missed, with an error in a change of 13% (15% among films), against a bar of 10% and 69% for predicting no change", "least_change_taken_as_resolved": "17%"}}, "failed": {"Tauc gap, between like materials": "an error in a change of 29%, against a bar of 9% and 24% for predicting no change"}}, "atoms_in_the_cell": {"Ge": 38, "S": 33, "Se": 29}, "density_g_per_cm3": 3.715, "youngs_modulus_gpa": 24.23, "mean_coordination": 2.74, "mean_bond_length_angstrom": 2.323, "formation_energy_ev_per_atom": -0.238, "static_dielectric_constant": 9.149, "refractive_index": 2.467, "tauc_gap_ev": 1.794, "bulk_modulus_gpa": 18.369, "shear_modulus_gpa": 9.464, "electronic_dielectric_constant": 6.026, "hse06_gap_between_levels_at_gamma_ev": 1.773, "failures": [], "structure_from_the_learned_potential": {"cubic_cell_side_angstrom": 13.863, "positions_angstrom": {"Ge": [[9.445, 6.458, 9.205], [4.303, 0.8, 8.592], [8.771, 2.74, 9.645], [9.465, 8.76, 3.94], [5.587, 3.123, 10.96], [8.198, 13.68, 6.998], [8.07, 1.429, 4.076], [12.374, 11.47, 9.412], [8.679, 7.598, 0.412], [6.217, 9.919, 3.686], [0.632, 3.041, 5.863], [1.219, 6.223, 2.784], [4.883, 6.569, 4.066], [3.612, 1.424, 4.64], [7.647, 1.733, 13.171], [12.386, 2.564, 12.949], [6.905, 13.485, 2.076], [11.966, 9.21, 6.495], [7.296, 6.546, 5.913], [7.844, 10.402, 12.448], [6.211, 11.587, 9.437], [0.848, 9.177, 8.562], [11.504, 1.624, 4.307], [0.7, 0.055, 3.542], [4.028, 9.034, 10.056], [8.856, 5.331, 13.061], [11.575, 0.627, 7.296], [0.477, 5.22, 13.334], [12.317, 6.947, 4.084], [3.233, 11.73, 2.73], [12.632, 13.554, 12.476], [1.788, 6.369, 10.17], [6.072, 6.63, 11.452], [0.068, 11.361, 1.089], [2.734, 3.471, 8.592], [12.136, 9.579, 12.455], [11.018, 4.519, 12.223], [4.229, 12.057, 6.414]], "S": [[0.189, 9.941, 6.591], [2.662, 0.042, 2.39], [9.269, 1.71, 11.65], [11.513, 0.792, 0.175], [7.989, 1.985, 6.187], [3.009, 9.155, 8.071], [13.491, 12.048, 3.199], [0.008, 7.186, 9.102], [8.385, 8.514, 5.864], [5.162, 7.164, 6.206], [3.325, 5.582, 8.716], [11.897, 6.988, 6.295], [8.198, 13.638, 0.285], [8.231, 9.808, 2.452], [10.364, 6.964, 2.996], [4.241, 2.543, 7.148], [8.088, 10.726, 10.121], [5.799, 7.769, 9.544], [11.083, 13.536, 5.323], [0.66, 12.709, 13.273], [0.279, 3.205, 0.336], [5.542, 1.478, 12.612], [0.476, 10.692, 10.149], [0.637, 3.086, 8.193], [12.035, 10.284, 0.811], [1.983, 6.328, 0.661], [13.282, 1.749, 2.957], [1.148, 4.586, 11.291], [9.857, 0.525, 8.684], [7.922, 5.414, 10.919], [5.163, 13.675, 5.278], [3.076, 12.878, 8.183], [8.297, 13.073, 3.759]], "Se": [[1.394, 0.485, 5.745], [9.75, 8.722, 12.28], [12.311, 6.373, 13.092], [13.152, 4.898, 3.291], [0.265, 8.313, 3.397], [11.178, 10.258, 4.537], [10.931, 4.373, 9.778], [8.283, 5.106, 7.475], [4.657, 4.986, 12.298], [13.183, 1.433, 11.01], [3.261, 1.98, 10.433], [9.843, 2.606, 2.996], [6.541, 0.159, 9.188], [11.972, 2.87, 6.348], [5.424, 11.596, 1.689], [2.937, 5.169, 4.067], [7.777, 3.738, 0.584], [10.82, 9.949, 8.449], [2.154, 10.195, 1.264], [6.454, 8.261, 13.147], [4.805, 8.235, 2.445], [2.905, 10.787, 4.89], [13.358, 13.303, 8.276], [2.631, 8.034, 11.656], [11.157, 11.958, 11.441], [6.107, 1.776, 2.722], [6.969, 5.384, 3.866], [5.991, 10.696, 7.256], [4.529, 11.126, 11.049]]}}, "structure_relaxed_by_dft": {"cubic_cell_side_angstrom": 13.976, "positions_angstrom": {"Ge": [[9.407, 6.331, 9.15], [4.345, 0.64, 8.826], [8.812, 2.443, 9.558], [9.524, 8.959, 4.016], [5.54, 3.075, 11.093], [9.173, 13.665, 6.799], [8.303, 1.397, 4.139], [12.535, 11.355, 9.601], [8.667, 7.543, 0.391], [6.232, 10.087, 3.743], [0.685, 3.298, 5.871], [1.21, 6.432, 2.629], [4.896, 6.68, 3.926], [3.573, 1.511, 4.939], [7.651, 1.725, 13.274], [12.437, 2.584, 12.94], [7.023, 13.62, 2.145], [11.974, 9.323, 6.625], [7.283, 6.589, 5.857], [7.81, 10.439, 12.558], [6.258, 11.645, 9.546], [0.857, 9.083, 8.575], [11.74, 1.936, 4.519], [0.696, 0.147, 3.677], [4.053, 9.05, 10.013], [8.912, 5.312, 13.05], [12.077, 1.096, 7.921], [0.355, 5.348, 13.288], [12.494, 7.117, 4.121], [3.23, 11.95, 2.839], [12.686, 13.626, 12.578], [1.882, 6.276, 10.115], [6.089, 6.619, 11.461], [13.973, 11.557, 1.252], [2.742, 3.369, 8.687], [12.179, 9.703, 12.838], [11.021, 4.456, 12.101], [4.3, 12.193, 6.505]], "S": [[0.114, 10.014, 6.696], [2.64, 0.126, 2.501], [9.226, 1.614, 11.72], [11.609, 0.844, 0.14], [8.302, 1.811, 6.282], [3.021, 9.242, 8.04], [13.518, 12.285, 3.337], [0.221, 6.948, 8.786], [8.421, 8.54, 5.919], [5.128, 7.209, 6.091], [3.55, 5.414, 8.858], [11.905, 7.103, 6.302], [8.231, 13.745, 0.293], [8.251, 9.918, 2.487], [10.578, 7.3, 2.96], [4.289, 2.378, 7.326], [8.098, 10.671, 10.243], [5.816, 7.757, 9.53], [11.504, 0.036, 5.693], [0.583, 12.778, 13.439], [0.102, 3.379, 0.289], [5.507, 1.508, 12.842], [0.343, 10.233, 10.411], [0.626, 3.23, 8.236], [12.047, 10.503, 1.052], [1.76, 6.663, 0.444], [13.484, 1.887, 3.041], [1.202, 4.573, 11.359], [10.011, 0.421, 8.917], [7.889, 5.351, 10.921], [5.181, 13.831, 5.352], [3.074, 12.9, 8.27], [8.464, 13.133, 3.771]], "Se": [[1.326, 0.559, 5.904], [9.808, 8.826, 12.479], [12.306, 6.414, 12.763], [13.26, 5.129, 3.106], [0.424, 8.457, 3.604], [11.104, 10.544, 4.791], [10.887, 4.23, 9.671], [8.094, 5.065, 7.442], [4.714, 5.003, 12.43], [13.292, 1.352, 11.06], [3.193, 1.886, 10.561], [10.024, 2.58, 3.022], [6.542, 0.062, 9.424], [12.18, 3.629, 6.068], [5.441, 11.764, 1.802], [2.992, 5.242, 3.704], [7.907, 3.749, 0.547], [10.891, 9.881, 8.653], [2.126, 10.434, 1.374], [6.468, 8.212, 13.194], [4.77, 8.459, 2.447], [2.952, 10.939, 4.977], [13.537, 13.106, 8.519], [2.657, 7.986, 11.577], [11.248, 11.948, 11.61], [6.299, 1.79, 2.837], [7.028, 5.545, 3.731], [6.058, 10.798, 7.33], [4.536, 11.093, 11.108]]}}, "run_times": ["melt and quench on a learned NEP in LAMMPS, and an anneal on PET-MAD-S 1.6, 6 runs (100 atoms): 954 to 1,520 s each on 4 vCPUs (AMD EPYC).", "r²SCAN+rVV10 relaxation in VASP, 6 runs (100 atoms): 445 to 4,127 s each on 16 vCPUs (AMD EPYC, Intel Xeon).", "r²SCAN response to a field in VASP, 4 runs (100 atoms): 1,150 to 3,476 s each on 16 vCPUs (AMD EPYC, Intel Xeon).", "r²SCAN+rVV10 force constants in VASP, 4 runs (100 atoms): 576 to 893 s each on 16 vCPUs (AMD EPYC).", "r²SCAN+rVV10 elastic constants in VASP, 6 runs (100 atoms): 685 to 1,287 s each on 16 vCPUs (AMD EPYC, Intel Xeon).", "HSE06 levels in VASP, 4 runs (100 atoms): 119 to 398 s each on 16 vCPUs (AMD EPYC).", "r²SCAN optical spectrum in VASP, 4 runs (100 atoms): 612 to 1,298 s each on 16 vCPUs (AMD EPYC, Intel Xeon)."]}